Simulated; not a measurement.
{"formula": "K4Ru2OBr10", "space_group": "I4/mmm", "property": "band gap", "method": {"name": "HSE06, without phonons or spin–orbit coupling, but for the values that name the coupling", "program": "dft", "known_error": "In our tests on 13 compounds of Ru, Rh or Os without moments, to which it gave under 2.3 eV, HSE06's gap was always wider than the measured one, by 0.35 eV on average."}, "notes": ["HSE06's band edges were sought on its k-mesh, at points where the ground state's bands lie at or near their edges, and where its own levels pointed to a narrower gap. So a place that symmetry doesn't fix is usually taken from those bands, and is only rough.", "Coordinates of k are in the reciprocal axes of the conventional cell."], "structure": {"cell": {"a": 7.461, "c": 17.485}, "sites": [["K", "4c", 0, 0.5, 0], ["K", "4d", 0, 0.5, 0.25], ["Ru", "4e", 0, 0, 0.1022], ["O", "2a", 0, 0, 0], ["Br", "4e", 0, 0, 0.2444], ["Br", "16m", 0.2395, 0.2395, 0.1125]], "relaxed_in": "r²SCAN+rVV10", "starting_structure": "a guess, made by putting other elements into another crystal's structure, and relaxing or resizing it with learned potentials"}, "values": {"band_gap_eV": 1.44, "gap_type": "indirect", "valence_top_at": "zone-boundary point k = (0.5, 0.5, 0)", "conduction_bottom_at": "near k = (0.41, 0, 1)", "least_direct_gap_eV": 1.49, "least_direct_gap_at": "zone-boundary point k = (0.5, 0.5, 0)", "band_gap_with_spin_orbit_eV": 1.35}, "ground_state": {"method": "r²SCAN+rVV10", "program": "dft", "energy_above_hull_meV_per_atom": 2, "band_gap_eV": 0.75, "magnetic_order": "none"}, "notes_on_the_results": {"notes": ["The gap with spin–orbit coupling is HSE06's, less the 0.09 eV that the coupling takes from the gap in r²SCAN on this structure."]}, "run_times": {"this_property": ["HSE06 single point with band energies (17 atoms, 32 k-points, bands at 3 k-points): 19 s on 16 vCPUs (AMD EPYC).", "r²SCAN single point, 2 runs (17 atoms): 10 s (3×3×3 k-mesh) and 11 s (75 k-points) on 4 vCPUs (Intel Xeon).", "r²SCAN single point with band energies, 2 runs (17 atoms, 75 k-points): 10 s (bands at 25 k-points) and 20 s (bands at 52 k-points) on 16 vCPUs (Intel Xeon).", "r²SCAN single point with band energies (17 atoms, 75 k-points, bands at 10 k-points): 12 s on 4 vCPUs (Intel Xeon).", "r²SCAN+SOC single point with band energies (17 atoms, 32 k-points, with a search for the band edges over many further k-points): 28 s on 16 vCPUs (Intel Xeon).", "Together these used 23 vCPU-minutes.", "Of these, the runs added for a study of the band edges with spin–orbit coupling (methods run: r²SCAN, r²SCAN+SOC) used 18 vCPU-minutes.", "A calculation may also rest on runs that weren't added for it."]}}